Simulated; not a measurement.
{"formula": "LaMo3(BO3)4", "space_group": "R32", "property": "magnetic ordering temperature, exchange couplings and magnons", "method": {"name": "r²SCAN+U (U = 2.7 eV on Mo) fit to collinear orders' energies, with a classical Monte Carlo", "program": "The DFT code and UppASD 6.0.2", "known_error": "On oxides and fluorides with a U it was mostly too low, and came within a quarter of the measured ordering temperature for 7 of 9 in our first test but only 1 of 11 in a second, where it gave 0.1 to 2 times the measured one, and it was far too high for a ferromagnetic iodide."}, "notes": ["These values belong to the calculated collinear order, which may well not be the real one, and another order would have others.", "The couplings are from the energies of collinear orders, with the relaxed crystal held. 13 runs were made, in cells of up to 40 atoms. The k-meshes have 20 to 27 points.", "The model leaves out anisotropy, which can hold a collinear order against a small gain.", "The Curie–Weiss temperature is much rougher than an ordering temperature, and can have the wrong sign where couplings compete.", "A coupling's neighbours are the number of such pairs that an atom of its first site has, on average.", "With the same couplings, quantum spins S would have mean-field and Curie–Weiss temperatures (S + 1)/S times as large as these classical ones.", "With a U the couplings and magnons may still be too strong. Classical spins order too low, which can hide that in the temperature.", "The remaining notes are on the crystal's structure and ground state.", "The gap in r²SCAN+U may be too narrow, but a U on Mo or W can also open a gap in a crystal that is really a metal.", "r²SCAN+U can choose the wrong magnetic order, or give one to a crystal that really has none."], "caution": "Some of these results are doubtful; see the notes after them.", "structure": {"cell": {"a": 9.876, "c": 8.031}, "sites": [["La", "3a", 0, 0, 0], ["Mo", "9d", 0.5529, 0, 0], ["B", "3b", 0, 0, 0.5], ["B", "9e", 0.4443, 0, 0.5], ["O", "9e", 0.5847, 0, 0.5], ["O", "9e", 0.8608, 0, 0.5], ["O", "18f", 0.0231, 0.2149, 0.1783]], "relaxed_in": "r²SCAN+U (U = 2.7 eV on Mo)", "starting_structure": "a calculated one from the Alexandria database"}, "values": {"neel_temperature_K": null, "mean_field_temperature_K": null, "curie_weiss_temperature_K": -52, "model_keeps_the_order": false, "magnon_bandwidth_meV": null, "mean_spins_with_what_they_induce_μB": {"Mo": 3.0}, "chief_couplings": [{"pair": "Mo–Mo", "distance_Å": 3.31, "neighbours": 2, "spins": "opposed", "J_meV": -8.9}, {"pair": "Mo–Mo", "distance_Å": 4.61, "neighbours": 2, "spins": "33% opposed", "J_meV": -0.11}, {"pair": "Mo–Mo", "distance_Å": 5.02, "neighbours": 4, "spins": "67% opposed", "J_meV": 0.38}, {"pair": "Mo–Mo", "distance_Å": 5.7, "neighbours": 2, "spins": "parallel", "J_meV": 0.03}, {"pair": "Mo–Mo", "distance_Å": 6.3, "neighbours": 6, "spins": "33% opposed", "J_meV": 0.5}, {"pair": "Mo–Mo", "distance_Å": 6.54, "neighbours": 2, "spins": "67% opposed", "J_meV": -0.07}]}, "ground_state": {"method": "r²SCAN+U", "program": "dft", "energy_above_hull_meV_per_atom": 27, "magnetic_order": "antiferromagnetic"}, "notes_on_the_results": {"notes": ["They are fitted to E = −Σ J e·e over pairs of unit vectors, so a positive J favours parallel spins. There are 7 couplings, out to 6.5 Å, which take in those of longer bonds. The fit misses the energies by 0.01 meV per spin, where those energies span 19 meV per spin.", "All of one atom's couplings add up to: Mo +18.3 meV. In such a sum each counts as positive where it favours this order. In the model, parallel spins lie 16 meV per spin above this order, with the structure held.", "Cooled in UppASD, the model ends in a spiral or canted state, 0.24 meV per spin below this order. That gain is 2.6% of the cooled state's energy. In that state the Mo–Mo pairs at 6.30 Å that are opposed in this order have a mean cosine of +0.62, and the Mo–Mo pairs at 6.30 Å that are parallel in this order have a mean cosine of +0.62.", "In a classical Monte Carlo (UppASD) the cooled state orders at 19 K, against 72 K in mean field. Since that state isn't the collinear order that was calculated, neither of its temperatures is given as a value.", "The remaining notes are on the crystal's structure and ground state.", "A U works against bonds between atoms of Mo or W, and favours moments in their place: in our tests with r²SCAN, it removed the pairs of MoO₂'s measured structure, and took the real La₂Mo₂O₇ from 9 to 67 meV per atom above the hull. Here such atoms have moments and lie near enough to bond, so those moments, the structure and any gap may be false, and the crystal may seem more stable than it is."]}, "run_times": {"this_property": ["r²SCAN+U single point, 13 runs (40 atoms, spin-polarised): from 8 s to 30 s (both of those: 3×3×3 k-mesh) on 16 vCPUs (AMD EPYC), summing to 4.0 min.", "UppASD, classical Heisenberg Monte Carlo temperature scan with the model's ground state (6 spins and 54 couplings per cell, supercells of some thousands of spins): 20 s on 16 vCPUs (Intel Xeon).", "Together these used 69 vCPU-minutes."]}}